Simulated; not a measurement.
{"formula": "K3LiHf2Te6", "space_group": "C2/m", "property": "orbital make-up of the electronic states", "method": {"name": "r²SCAN+rVV10, with Löwdin's projections of the states", "program": "our DFT code", "known_error": "In our tests on 61 crystals, our DFT code and VASP agreed within 0.05 eV on a centre and 1 point on a share nine times in ten, but another choice of orbitals often changes a share by 10 to 60% of itself, and typically moves a centre by 0.1 eV, or by 0.3 for an early metal's d and 0.7 for a metal's p."}, "notes": ["Our DFT code projects the states on free atoms' orbitals, made orthogonal by Löwdin's method, and our own script averages over energy, so counts and shares are approximate.", "A shell's centre is the mean energy of the middle 80% of its filled states, over all its element's atoms, and its marks are the means around their 10% and 90% points. Its count includes its share of the bonds, so a formally empty shell has one too.", "Energies are from the valence-band top, and states are counted down to −17 eV. A shell may have gaps between its marks, so its centre is a mean and needn't be a level. Weight in a distant band can pull a mark far out, and the centre too.", "The shares of the highest filled and the lowest empty state are means over any states that are degenerate with them. Those within 0.3 eV can differ, since a flatter band nearby can outweigh that state.", "The rest of the states lies in shells that aren't named, such as most elements' outer s, or in no orbital, as between the atoms. Most metals' empty p shells aren't projected on, so their neighbours' counts and shares take in part of that weight.", "These states are calculated without spin–orbit coupling, which would split Hf 5d and Te 5p.", "The remaining notes are on the crystal's structure and ground state.", "The gap in r²SCAN+rVV10 is typically 20 to 30% too narrow, by our tests.", "With spin–orbit coupling a gap in r²SCAN+rVV10 is usually too narrow, so it needn't be nearer the real one than the gap without."], "values": {"filled_shells": {"K 3p": {"electrons_per_atom": 6.0, "centre_eV": -14.19, "lower_mark_eV": -14.3, "upper_mark_eV": -14.1}, "Hf 5d": {"electrons_per_atom": 2.7, "centre_eV": null, "lower_mark_eV": null, "upper_mark_eV": -1.3}, "Te 5s": {"electrons_per_atom": 1.8, "centre_eV": -10.52, "lower_mark_eV": -11.1, "upper_mark_eV": -9.4}, "Te 5p": {"electrons_per_atom": 4.8, "centre_eV": -2.07, "lower_mark_eV": -3.6, "upper_mark_eV": -0.7}}, "shares_within_0.3_eV_of_the_valence_band_top_percent": {"Te 5p": 94, "Hf 5d": 3, "the rest": 2}, "shares_within_0.3_eV_of_the_conduction_band_bottom_percent": {"Hf 5d": 75, "Te 5p": 12, "Te 5s": 1, "the rest": 12}, "shares_of_the_highest_filled_state_percent": {"Te 5p": 98, "Hf 5d": 1, "the rest": 2}, "shares_of_the_lowest_empty_state_percent": {"Hf 5d": 69, "Te 5p": 11, "Te 5s": 2, "the rest": 18}}, "structure": {"cell": {"a": 7.417, "b": 12.868, "c": 8.391, "beta": 107.08}, "sites": [["K", "2a", 0, 0, 0], ["K", "4g", 0, 0.3406, 0], ["Li", "2d", 0, 0.5, 0.5], ["Hf", "4h", 0, 0.168, 0.5], ["Te", "4i", 0.2187, 0, 0.6972], ["Te", "8j", 0.2418, 0.3256, 0.7018]], "relaxed_in": "r²SCAN+rVV10", "starting_structure": "a calculated one from the Alexandria database"}, "ground_state": {"method": "r²SCAN+rVV10", "program": "our DFT code", "energy_above_hull_meV_per_atom": 0, "magnetic_order": "none"}, "notes_on_the_results": {"notes": ["Part of Hf 5d lies far down, among the s bands, which pull its lower mark down to −8.3 eV, and can pull its centre too, which comes out at −2.83 eV, so neither is given as a value.", "The highest energy at which K 3p holds most of the states is −14.12 eV, and the next band begins 0.85 eV above that."]}, "run_times": {"this_property": ["Our DFT code, r²SCAN+rVV10 single point with density of states (12 atoms, 48 k-points, 567-point k-mesh for the density of states): 84 s on 16 vCPUs (Intel Xeon)."]}}